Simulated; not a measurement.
{"formula": "C14H14N2S3", "space_group": "P-1", "property": "band gap under pressure", "method": {"name": "r²SCAN+rVV10, from cells of slightly less and more volume with the shape and atoms relaxed, at 0 K", "program": "dft", "known_error": "In our tests of r²SCAN on nine mostly stiff crystals without moments, the gap's dE/d ln V was on average 1.0 eV from the measured one and its dE/dP 7 meV per GPa, though a soft crystal's error per GPa can be many times that."}, "notes": ["The remaining notes are on the crystal's structure and ground state.", "In a crystal of molecules, the gap in r²SCAN+rVV10 was typically 35 to 45% narrower than by G₀W₀ in our tests."], "caution": "Some of these results are doubtful; see the notes after them.", "structure": {"cell": {"a": 7.749, "b": 9.475, "c": 10.587, "alpha": 65.81, "beta": 77.78, "gamma": 79.19}, "sites": [["C", "2i", 0.0408, 0.2261, 0.4607], ["C", "2i", 0.047, 0.8138, 0.6197], ["C", "2i", 0.0274, 0.3024, 0.9925], ["C", "2i", 0.0535, 0.6782, 0.4709], ["C", "2i", 0.0937, 0.1437, 0.0504], ["C", "2i", 0.1048, 0.3752, 0.8567], ["C", "2i", 0.2238, 0.7574, 0.6339], ["C", "2i", 0.2212, 0.0965, 0.9587], ["C", "2i", 0.231, 0.623, 0.4835], ["C", "2i", 0.2325, 0.1688, 0.4786], ["C", "2i", 0.2863, 0.8257, 0.1341], ["C", "2i", 0.3116, 0.9412, 0.9863], ["C", "2i", 0.3168, 0.6618, 0.5656], ["C", "2i", 0.4073, 0.2604, 0.2068], ["H", "2i", 0.0127, 0.3546, 0.5919], ["H", "2i", 0.0259, 0.1119, 0.3273], ["H", "2i", 0.0742, 0.6387, 0.9529], ["H", "2i", 0.0471, 0.0639, 0.1545], ["H", "2i", 0.0782, 0.4949, 0.787], ["H", "2i", 0.1611, 0.7758, 0.1586], ["H", "2i", 0.2435, 0.0713, 0.5794], ["H", "2i", 0.2826, 0.8822, 0.2061], ["H", "2i", 0.2888, 0.7875, 0.6992], ["H", "2i", 0.2992, 0.2609, 0.4778], ["H", "2i", 0.3007, 0.5493, 0.4284], ["H", "2i", 0.3937, 0.7308, 0.1544], ["H", "2i", 0.4538, 0.6164, 0.5789], ["H", "2i", 0.4514, 0.6723, 0.9891], ["N", "2i", 0.4063, 0.9145, 0.88], ["N", "2i", 0.4849, 0.7677, 0.9004], ["S", "2i", 0.2579, 0.2506, 0.7991], ["S", "2i", 0.3276, 0.4411, 0.1931], ["S", "2i", 0.3663, 0.09, 0.3555]], "relaxed_in": "r²SCAN+rVV10", "starting_structure": "a measured one from the Crystallography Open Database"}, "values": {"gap_slope_with_pressure_meV_per_GPa": null, "gap_slope_with_log_volume_eV": null, "least_direct_gap_slope_with_log_volume_eV": null, "hydrostatic_bulk_modulus_GPa": null}, "ground_state": {"method": "r²SCAN+rVV10", "program": "dft", "energy_above_hull_meV_per_atom": 211, "band_gap_eV": 2.19, "magnetic_order": "none"}, "notes_on_the_results": {"notes": ["Under pressure the cell's shape doesn't follow smoothly, so the numbers that follow may be far off, and don't count as results. With 2% less and more volume (steps of 0.02 in ln V), and the shape and atoms relaxed, the pressure changes by +0.23 and −0.29 GPa, which is a bulk modulus of 13.1 GPa. Each 1% of volume changes a by −0.24%, b by 1.17% and c by 0.73%, and the angles too. The r²SCAN+rVV10 gap changes by −53 meV when squeezed and by +62 meV when stretched, so dE/d ln V is 2.89 eV and dE/dP is −220.4 meV per GPa. The least direct gap changes by −35 meV when squeezed and by +47 meV when stretched, so its dE/d ln V is 2.06 eV and its dE/dP is −156.8 meV per GPa.", "Its elastic constants didn't settle whether the structure is mechanically stable, and these results are for it with its symmetry kept.", "The remaining notes are on the crystal's structure and ground state.", "Its volume ends 7% smaller than in the measured structure from which it began. The calculation leaves out thermal and zero-point expansion."]}, "run_times": {"this_property": ["r²SCAN+rVV10 relaxation in a fixed cell, 11 runs (66 atoms, 60 k-points): from 39 s (1 step) to 4.7 min (12 steps) on 16 vCPUs, summing to 29 min.", "r²SCAN+rVV10 single point with band energies, 3 runs (66 atoms, 18 k-points, bands at 65 k-points): 23 to 51 s each on 16 vCPUs (Intel Xeon), summing to 2.0 min.", "Together these used 8.4 vCPU-hours."]}}